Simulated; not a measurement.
{"formula": "CoFeP4O12", "space_group": "C2/c", "property": "a calculation that gave no result", "of": {"calculation": "a core-hole calculation", "settings": {"element": "Fe", "functional": "hse06"}}, "method": {"name": "a core-hole calculation in HSE06, for the crystal as relaxed in r²SCAN+U (U = 2.3 eV on Co and 2.5 eV on Fe)", "program": "dft"}, "notes": ["The remaining notes are on the crystal's structure and ground state.", "In our tests on oxides, the gap in r²SCAN with a U missed measured ones by 0.5 eV on average, and was about as often too wide as too narrow.", "r²SCAN+U can choose the wrong magnetic order, or give one to a crystal that really has none."], "structure": {"cell": {"a": 11.861, "b": 8.359, "c": 9.96, "beta": 118.56}, "sites": [["Co", "4c", 0.25, 0.25, 0], ["Fe", "4e", 0, 0.5524, 0.25], ["P", "8f", 0.01, 0.2348, 0.4773], ["P", "8f", 0.195, 0.0065, 0.6968], ["O", "8f", 0.0344, 0.3757, 0.4069], ["O", "8f", 0.0482, 0.2561, 0.918], ["O", "8f", 0.0756, 0.1093, 0.1538], ["O", "8f", 0.142, 0.1399, 0.5658], ["O", "8f", 0.2044, 0.4168, 0.824], ["O", "8f", 0.2322, 0.0761, 0.8479]], "relaxed_in": "r²SCAN+U (U = 2.3 eV on Co and 2.5 eV on Fe)", "starting_structure": "a guess, made by putting other elements into another crystal's structure, and relaxing or resizing it with learned potentials"}, "ground_state": {"method": "r²SCAN+U", "program": "dft", "energy_above_hull_meV_per_atom": 0, "magnetic_order": "antiferromagnetic"}, "notes_on_the_results": {"notes": ["The electrons did not reach self-consistency."]}, "run_times": {"this_calculation": ["HSE06 single point (72 atoms, 6 k-points, spin-polarised): 78 min on 16 vCPUs (AMD EPYC).", "PBEsol+U DFPT permittivity and Born charges with their ground state (72 atoms, 24 k-points, 32-point k-mesh for the field's response in a reduced basis, spin-polarised): 18 min on 32 vCPUs (AMD EPYC).", "pydefect, image-charge correction: 1 s on 4 vCPUs (Intel Xeon).", "HSE06 ΔSCF core-level binding energy from a ground state and a core-hole run, with its SCF unconverged (72 atoms, 6 k-points, spin-polarised): 21 min on 32 vCPUs (AMD EPYC).", "Together these used 41 vCPU-hours."]}}